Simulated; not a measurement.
{"formula": "Ba3Ga2Si2", "space_group": "Immm", "property": "plasma frequency and Fermi velocity", "method": {"name": "r²SCAN", "program": "The DFT code and BoltzTraP2 26.3.1", "known_error": "In our tests on 28 metals, its plasma frequencies missed the measured ones by 13% in the median and were mostly too high, most of all in the magnets Fe and FeSn, at 1.7 and 2.6 times the measured."}, "notes": ["BoltzTraP2 interpolated the bands from 507 irreducible k-points. The sums over the Fermi surface are at 300 K, without spin–orbit coupling. The plasma frequency is Drude's, unscreened. All electrons are taken to have one mean free path λ, which isn't calculated. Correlations that make electrons heavier are left out."], "values": {"plasma_frequency_eV": 2.21, "rms_fermi_velocity_1e5_m_per_s": 4.1, "resistivity_times_mean_free_path_1e-16_ohm_m2": 42.3, "lowest_plasma_frequency_eV": 0.75, "highest_plasma_frequency_eV": 3.11, "resistivity_times_mean_free_path_along_best_axis_1e-16_ohm_m2": 22.6, "resistivity_times_mean_free_path_along_worst_axis_1e-16_ohm_m2": 324}, "structure": {"cell": {"a": 4.266, "b": 5.085, "c": 19.754}, "sites": [["Ba", "2a", 0, 0, 0], ["Ba", "4j", 0.5, 0, 0.183], ["Ga", "4i", 0, 0, 0.4371], ["Si", "4j", 0.5, 0, 0.3685]], "relaxed_in": "r²SCAN", "starting_structure": "a calculated one, made by putting other elements into a structure from the Materials Project or the Crystallography Open Database and relaxing it with the learned potential PET-OMat"}, "ground_state": {"method": "r²SCAN", "program": "dft", "energy_above_hull_meV_per_atom": 0, "magnetic_order": "none"}, "notes_on_the_results": {"notes": ["The plasma frequency is 3.11 eV along a, 2.10 along b and 0.75 along c, with a root mean square of 2.21. On their own k-mesh, these sums have 0.34 states per eV and atom at the Fermi level.", "The resistivity times λ is 22.6 × 10⁻¹⁶ Ω m² along a, 42.3 along b and 324 along c, with a harmonic mean of 42.3."]}, "run_times": {"this_property": ["r²SCAN single point with band energies (7 atoms, 200 k-points, bands at 73 k-points): 19 s on 4 vCPUs (AMD EPYC).", "r²SCAN single point with band energies, 4 runs (7 atoms, 200 k-points): from 14 s (bands at 320 k-points) to 24 s (bands at 507 k-points) on 16 vCPUs (AMD EPYC), summing to 67 s.", "BoltzTraP2, band interpolation and Boltzmann transport, 3 runs (7 atoms, 4 bands): from 3 s (73 irreducible k-points) to 4 s (507 irreducible k-points) on 4 vCPUs (AMD EPYC), summing to 10 s.", "Together these used 20 vCPU-minutes."]}}